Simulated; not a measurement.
{"formula": "TlMgMnBr5", "space_group": "C2/c", "property": "altermagnetism and spin splitting", "method": {"name": "r²SCAN+U+rVV10 (U = 1.7 eV on Mn)", "program": "dft", "known_error": "Its classing of a given order agreed with a second analysis for all 137 antiferromagnets in our tests, so it is as sure as the calculated order and structure."}, "notes": ["In the calculated order, spins are opposed in all of the Mn–Mn pairs at 5.57 Å and in none at 6.51 Å. The real crystal's pattern can be another.", "The values leave out spin–orbit coupling.", "The remaining notes are on the crystal's structure and ground state.", "In our tests on five chlorides and bromides, the gap in r²SCAN with a U was up to 1.5 eV too narrow.", "With spin–orbit coupling a gap in r²SCAN+U+rVV10 is usually too narrow, so it needn't be nearer the real one than the gap without.", "r²SCAN+U+rVV10 can choose the wrong magnetic order, or give one to a crystal that really has none."], "caution": "The crystal's structure or ground state is in some doubt; see the notes after the results.", "values": {"is_altermagnet": false, "largest_spin_moment_within_a_sphere_μB": 4.42}, "structure": {"cell": {"a": 8.986, "b": 12.1, "c": 9.633, "beta": 110.46}, "sites": [["Tl", "4e", 0, 0.3448, 0.25], ["Mg", "4a", 0, 0, 0], ["Mn", "4e", 0, 0.6807, 0.25], ["Br", "4e", 0, 0.0763, 0.25], ["Br", "8f", 0.1192, 0.2004, 0.6038], ["Br", "8f", 0.1929, 0.4318, 0.9552]], "relaxed_in": "r²SCAN+U+rVV10 (U = 1.7 eV on Mn)", "starting_structure": "a calculated one from the Alexandria database"}, "ground_state": {"method": "r²SCAN+U+rVV10", "program": "dft", "energy_above_hull_meV_per_atom": 72, "magnetic_order": "antiferromagnetic"}, "notes_on_the_results": {"notes": ["It isn't an altermagnet, since a translation takes one spin's atoms to the other's, which makes the two spins' bands the same at every k-point. None of the orders that were searched is one.", "The remaining notes are on the crystal's structure and ground state.", "The ground state's band edges weren't searched for again with spin–orbit coupling, so its gap with that may be too wide."]}}